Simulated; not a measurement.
{"material": "amorphous SiO₂/largely crystalline HfO₂ with an oxide layer of Tm, at 3.6×10¹⁴ cations/cm²", "family": "thinner and thicker dipole layers between amorphous silica and largely crystalline hafnia", "design": {"dopant": "Tm", "codopant": null, "share": 50, "cations": 4}, "added_cations_1e14_per_cm2": {"Tm": 3.63}, "method": "Learned potentials made this structure. NEP89 quenched the two films, and PET-MAD relaxed them, and then, with every mass set to 25 u, melted the middle of the stack at 5000 K, held it at 3200 K for 4.5 ps, cooled it to 1400 K in 9 ps and then to 100 K, and relaxed it. r²SCAN in our DFT code at 500 eV (PAW, Γ point, dipole correction) then relaxed it for up to 12 steps, towards 0.12 eV/Å. Atoms tagged 0 stayed where the potentials put them, and those tagged 2 moved as one body. The undoped stacks' and crystalline oxides' values were calculated beforehand in our DFT code, with the same PAW files. A threshold shift is the vacuum step of a blank, which is the same stack with a layer of HfO₂, less this stack's. The learned potential is poor for open 4f shells, so it melted Lu in place of Tm, and only the DFT relaxation tells the two apart. There Tm is trivalent, with its 4f electrons held in the core, so their levels are left out of the gap. The blank's layer has as many cations as this one. What HSE06 adds to the blank is taken from a blank with eight. No cell was tested for whether bonds still join the silica to the hafnia.", "check_against_measurements": "At this dose the method failed its check. With La, Al and Y, mean shifts from the blank were 0.165 V off, where predicting no shift gives 0.166, though the three came out in the measured order. From the stack with no layer, which wasn't the check's zero, they were 0.05 V off. The measured values were interpolated or scaled from other doses, and the other elements and quantities are unchecked at this one. No measured shift was compared for Tm.", "limits": "There is no silicon channel, gate metal or fixed charge, and the layer was put at the interface by hand. The potentials have no explicit long-range electrostatics. PET-MAD's energies favour large dipoles more than r²SCAN's do, so it probably exaggerates differences between layers. The slab's free faces can set its gap. The melt's height is fixed by an assumed volume for each oxide, which the added thickness mostly repeats.", "note": "This is one small glass. Its step scatters from glass to glass by 0.6 to 1.2 V, depending on the layer, so only the mean of many is a prediction. A state's shares are as our DFT code divides it among the atoms, and another division would give other shares.", "caution": "Some of these results are doubtful; see the notes after them.", "zero_of_the_shifts": "The blank only adds HfO₂ to HfO₂, which should shift nothing, yet its vacuum step lies 0.21 ± 0.05 V from that of the stack with no layer, for an unknown cause. So the zero of these shifts is unsure by about that much, and those from the blank were mostly more negative than the measured ones. This layer's mean shift is negative from the blank and positive from the stack with no layer, so the calculation doesn't show which way it moves a threshold.", "threshold_shift_of_all_cells_V": {"mean": -0.012, "standard_error": 0.068, "cells": 128, "mean_from_the_stack_with_no_layer": 0.201}, "r2SCAN": {"vacuum_step_hafnia_less_silica_eV": -1.379, "slab_gap_eV": 3.86, "highest_filled_state_shares": {"O": 0.94, "Si": 0.01, "Hf": 0.03, "Tm": 0.02}, "lowest_empty_state_shares": {"O": 0.39, "Si": 0.0, "Hf": 0.61, "Tm": 0.0}, "threshold_shift_V": -0.413, "largest_force_left_eV_per_angstrom": 0.257, "dopants": {"Tm": {"effective_coordination_number": 5.34, "oxygen_bond_angstrom": 2.223, "share_of_its_oxygens_on_Si": 0.53, "share_of_its_oxygens_on_Hf": 0.68}}, "Si_O_Si_bridges": 41, "oxygens_on_one_Si": 14, "O_O_bonds": 0}, "structure_from_the_learned_potentials": {"cell_angstrom": [10.5, 10.5, 28.0], "elements": "O Si O O O O O O O O O O O Si Si Si O O Si Si O O O O Si Si O Si Si O Si O Si O O O O Si O Si Si O O O Si O O O O O Si O O O O O O O Si O Si O Si O O Si Si Si Si O O O O Hf O O O Hf O O O Hf O O Hf O O Hf Hf O O Hf O O O O Hf O O O O Hf Hf O Hf O Hf Hf O Hf O O O Hf O O Hf O O Hf O O O Hf Hf O Hf O O O O Hf Hf O O Hf O O O O O Hf O O O Tm Tm O O O Tm O Tm O", "tags": "1001100011101111001100100000111001101100011111010110100111100001110011001211212221112211222111111221212222212112122211212211211122122112211122211111111111", "positions_angstrom": [[6.235, 7.179, 12.748], [8.002, 7.991, 6.14], [7.133, 3.147, 7.511], [7.867, 6.616, 9.554], [1.483, 6.719, 10.854], [8.863, 3.274, 5.603], [6.727, 7.056, 5.753], [1.797, 2.548, 8.59], [0.554, 9.077, 11.731], [3.732, 7.038, 14.803], [2.896, 8.699, 10.295], [3.029, 1.208, 6.676], [2.418, 1.08, 12.089], [7.332, 8.15, 13.554], [10.084, 4.804, 14.769], [2.988, 8.489, 14.519], [7.755, 9.486, 5.478], [6.931, 1.698, 5.254], [6.09, 5.597, 12.23], [4.013, 1.124, 11.889], [6.109, 5.636, 7.886], [7.339, 0.576, 7.614], [0.616, 4.475, 9.678], [2.779, 5.827, 8.491], [5.842, 5.8, 6.299], [6.678, 1.872, 8.381], [9.803, 2.257, 8.059], [6.895, 0.259, 6.056], [4.334, 9.211, 9.771], [1.581, 8.716, 15.32], [1.9, 8.199, 11.476], [10.271, 7.116, 8.271], [10.006, 3.238, 6.74], [3.034, 4.641, 10.662], [7.862, 2.648, 11.956], [5.298, 10.439, 6.058], [5.974, 5.478, 10.62], [8.543, 1.677, 10.928], [10.113, 4.796, 7.186], [2.876, 5.554, 6.892], [8.895, 7.682, 8.929], [7.442, 1.768, 9.762], [9.344, 1.519, 16.974], [4.656, 10.484, 10.792], [9.459, 9.216, 11.536], [8.724, 4.18, 15.512], [8.03, 8.326, 7.724], [2.676, 8.271, 12.896], [1.516, 6.285, 6.307], [6.434, 9.452, 17.346], [3.596, 4.027, 12.031], [4.183, 9.732, 8.223], [8.876, 0.221, 11.52], [0.881, 2.665, 6.091], [4.234, 6.1, 6.168], [9.229, 8.766, 10.014], [4.036, 9.623, 14.978], [4.368, 2.7, 11.506], [1.932, 5.48, 9.882], [3.01, 3.944, 6.698], [10.464, 6.344, 6.847], [6.355, 4.455, 5.484], [4.367, 0.51, 7.261], [9.789, 1.658, 13.848], [10.151, 2.238, 10.595], [6.253, 6.468, 9.344], [2.219, 2.569, 7.01], [7.271, 3.165, 5.898], [0.338, 2.906, 9.247], [5.389, 7.884, 9.597], [9.401, 7.14, 5.841], [5.075, 1.674, 8.164], [6.066, 3.855, 17.742], [9.261, 9.889, 22.318], [4.094, 4.332, 15.655], [0.528, 7.193, 19.062], [5.761, 8.425, 20.925], [9.47, 5.677, 18.667], [2.261, 0.648, 20.738], [2.262, 3.174, 20.926], [7.512, 0.682, 22.694], [0.508, 8.094, 16.879], [7.503, 6.798, 18.965], [3.814, 9.802, 18.576], [7.51, 7.307, 21.215], [4.01, 5.933, 22.686], [4.559, 5.178, 12.731], [7.587, 2.659, 17.097], [2.262, 9.89, 22.32], [4.012, 8.741, 22.746], [9.259, 0.643, 20.735], [5.52, 0.25, 18.554], [8.8, 3.912, 18.119], [6.821, 9.612, 13.959], [2.35, 2.038, 17.161], [4.054, 6.997, 19.137], [5.605, 0.335, 14.887], [4.012, 0.683, 22.69], [2.262, 8.424, 20.927], [0.478, 1.654, 19.121], [5.762, 5.9, 20.733], [4.132, 3.052, 17.204], [4.011, 2.058, 21.219], [9.261, 3.168, 20.93], [5.762, 4.642, 22.315], [7.508, 3.493, 22.745], [4.01, 7.309, 21.216], [8.303, 2.918, 13.833], [7.51, 8.741, 22.741], [7.549, 7.838, 17.009], [9.38, 6.721, 16.994], [0.513, 3.49, 22.745], [7.485, 1.356, 18.796], [5.762, 9.892, 22.318], [9.263, 8.42, 20.927], [0.509, 5.931, 22.695], [9.464, 0.304, 18.491], [0.828, 3.948, 15.506], [9.265, 5.892, 20.734], [2.343, 0.595, 18.62], [2.256, 5.897, 20.736], [4.012, 3.492, 22.744], [0.23, 6.265, 14.703], [2.286, 5.981, 18.654], [0.511, 7.303, 21.22], [9.926, 4.18, 13.271], [5.547, 5.679, 18.639], [9.103, 9.163, 17.376], [0.512, 8.74, 22.746], [7.511, 5.934, 22.686], [7.438, 7.368, 14.99], [2.261, 4.641, 22.318], [7.51, 2.056, 21.22], [1.91, 6.598, 16.847], [4.096, 1.859, 19.111], [0.512, 2.055, 21.219], [5.761, 3.175, 20.924], [8.648, 8.312, 12.612], [3.738, 4.573, 18.477], [0.887, 9.812, 18.034], [5.764, 0.649, 20.738], [9.262, 4.64, 22.318], [0.509, 0.68, 22.69], [5.276, 1.354, 16.829], [6.926, 4.793, 13.346], [0.825, 2.394, 12.728], [0.368, 2.998, 17.321], [5.905, 6.538, 16.915], [4.854, 1.042, 13.283], [7.056, 2.003, 15.198], [2.284, 5.425, 14.857], [0.752, 4.63, 18.621], [5.523, 5.862, 14.944], [2.394, 3.898, 13.114]]}, "structure_after_r2SCAN": {"cell_angstrom": [10.5, 10.5, 28.0], "elements": "O Si O O O O O O O O O O O Si Si Si O O Si Si O O O O Si Si O Si Si O Si O Si O O O O Si O Si Si O O O Si O O O O O Si O O O O O O O Si O Si O Si O O Si Si Si Si O O O O Hf O O O Hf O O O Hf O O Hf O O Hf Hf O O Hf O O O O Hf O O O O Hf Hf O Hf O Hf Hf O Hf O O O Hf O O Hf O O Hf O O O Hf Hf O Hf O O O O Hf Hf O O Hf O O O O O Hf O O O Tm Tm O O O Tm O Tm O", "tags": "1001100011101111001100100000111001101100011111010110100111100001110011001211212221112211222111111221212222212112122211212211211122122112211122211111111111", "positions_angstrom": [[6.414, 6.956, 12.648], [8.002, 7.991, 6.14], [7.133, 3.147, 7.511], [7.885, 6.613, 9.569], [1.549, 6.599, 10.854], [8.863, 3.274, 5.603], [6.727, 7.056, 5.753], [1.797, 2.548, 8.59], [0.703, 8.937, 11.779], [4.037, 6.569, 14.707], [2.941, 8.611, 10.251], [3.029, 1.208, 6.676], [2.551, 0.853, 12.009], [7.534, 7.84, 13.502], [10.311, 4.606, 14.665], [3.355, 8.041, 14.407], [7.755, 9.486, 5.478], [6.931, 1.698, 5.254], [6.191, 5.4, 12.12], [4.135, 0.946, 11.791], [6.109, 5.636, 7.886], [7.339, 0.576, 7.614], [0.604, 4.424, 9.687], [2.779, 5.827, 8.491], [5.842, 5.8, 6.299], [6.678, 1.872, 8.381], [9.803, 2.257, 8.059], [6.895, 0.259, 6.056], [4.377, 9.114, 9.719], [2.018, 8.29, 15.287], [2.033, 8.045, 11.466], [10.271, 7.116, 8.271], [10.006, 3.238, 6.74], [3.049, 4.475, 10.612], [8.008, 2.444, 11.988], [5.298, 10.439, 6.058], [6.015, 5.337, 10.519], [8.618, 1.506, 10.897], [10.113, 4.796, 7.186], [2.876, 5.554, 6.892], [8.895, 7.682, 8.929], [7.477, 1.688, 9.762], [9.526, 0.64, 16.861], [4.803, 10.324, 10.746], [9.608, 9.063, 11.555], [8.815, 4.277, 15.223], [8.03, 8.326, 7.724], [2.924, 7.97, 12.811], [1.516, 6.285, 6.307], [7.247, 8.547, 18.088], [3.715, 3.798, 11.898], [4.183, 9.732, 8.223], [9.015, 0.081, 11.57], [0.881, 2.665, 6.091], [4.234, 6.1, 6.168], [9.33, 8.729, 10.014], [4.434, 9.181, 14.786], [4.48, 2.496, 11.318], [1.96, 5.378, 9.867], [3.01, 3.944, 6.698], [10.464, 6.344, 6.847], [6.355, 4.455, 5.484], [4.367, 0.51, 7.261], [9.974, 1.521, 14.008], [10.214, 2.084, 10.553], [6.286, 6.42, 9.326], [2.219, 2.569, 7.01], [7.271, 3.165, 5.898], [0.338, 2.862, 9.244], [5.418, 7.81, 9.554], [9.401, 7.14, 5.841], [5.075, 1.674, 8.164], [6.352, 3.068, 17.743], [9.56, 8.903, 22.222], [4.398, 3.71, 15.66], [0.815, 6.206, 19.061], [6.06, 7.44, 20.828], [9.81, 4.765, 18.571], [2.56, -0.338, 20.642], [2.561, 2.188, 20.83], [7.811, -0.304, 22.598], [0.824, 7.351, 16.538], [7.84, 5.812, 18.902], [4.146, 8.997, 18.232], [7.809, 6.321, 21.118], [4.308, 4.947, 22.589], [4.691, 4.904, 12.637], [7.79, 1.768, 17.129], [2.561, 8.905, 22.223], [4.311, 7.755, 22.649], [9.558, -0.343, 20.639], [5.857, -0.616, 18.534], [9.145, 3.08, 17.742], [7.09, 9.346, 13.832], [2.683, 1.226, 16.998], [4.339, 6.134, 19.047], [5.845, 0.052, 14.656], [4.31, -0.303, 22.593], [2.56, 7.438, 20.831], [0.734, 0.777, 18.947], [6.061, 4.914, 20.637], [4.446, 2.291, 17.168], [4.31, 1.072, 21.122], [9.56, 2.183, 20.833], [6.06, 3.656, 22.218], [7.807, 2.507, 22.648], [4.309, 6.323, 21.12], [8.475, 2.769, 13.842], [7.809, 7.755, 22.645], [7.984, 7.044, 17.008], [9.712, 5.956, 17.01], [0.812, 2.504, 22.648], [7.767, 0.642, 18.855], [6.061, 8.906, 22.222], [9.562, 7.434, 20.83], [0.808, 4.945, 22.598], [9.74, -0.62, 18.332], [0.937, 3.623, 15.452], [9.564, 4.906, 20.637], [2.627, -0.262, 18.467], [2.554, 4.911, 20.639], [4.311, 2.506, 22.648], [0.58, 6.036, 14.722], [2.548, 5.141, 18.56], [0.81, 6.318, 21.123], [10.225, 3.98, 13.152], [5.869, 4.896, 18.544], [9.514, 8.428, 16.876], [0.811, 7.754, 22.65], [7.81, 4.948, 22.59], [7.597, 7.04, 14.933], [2.56, 3.655, 22.221], [7.809, 1.07, 21.124], [2.279, 5.933, 16.79], [4.379, 0.982, 19.01], [0.811, 1.069, 21.122], [6.06, 2.189, 20.828], [8.863, 8.039, 12.577], [4.022, 3.724, 18.43], [1.149, 8.924, 18.006], [6.063, -0.337, 20.641], [9.56, 3.654, 22.222], [0.808, -0.306, 22.594], [5.785, 0.553, 16.785], [7.074, 4.558, 13.168], [0.937, 2.142, 12.688], [0.628, 2.136, 17.024], [6.26, 5.865, 16.863], [4.984, 0.89, 13.182], [7.251, 1.714, 15.12], [2.67, 4.841, 14.879], [1.087, 3.72, 18.381], [5.846, 5.369, 14.879], [2.604, 3.541, 13.052]]}, "notes_on_the_results": {"known_limit": "Where our DFT code holds a lanthanide's 4f shell in the core, it uses pslibrary's PAW files with an added f projector. That projector was set by agreement with VASP, so a repeat in VASP isn't wholly independent. "}, "run_times": ["melt and quench of 2 cells with the learned potential PET-MAD, 64 runs (154 atoms): 1,906 to 5,126 s each on 4 vCPUs (AMD EPYC, Intel Xeon).", "r²SCAN relaxation in our DFT code, 128 runs (154 atoms): 114 to 823 s each on 16 vCPUs (AMD EPYC, Intel Xeon).", "HSE06 single point in our DFT code, 4 runs (154 atoms): 477 to 564 s each on 16 vCPUs (AMD EPYC)."]}